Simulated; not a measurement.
{"subject": "Segregation of Zn to the coincidence interface of Mo(001) with TiN(001)", "series": ["Guests at the coincidence interface of Mo(001) with TiN(001), in which the guest changes", "Zn at the interfaces of Mo (bcc), in which the other material or the faces that meet changes"], "method": "Plane-wave PAW r²SCAN, at a cutoff of 510 eV, with no spin–orbit coupling, zero-point energy or entropy. The periodic cell has 146 sites and one guest for every 0.79 nm² of the interface, 8.9 Å from its images. Its size is fixed, and its second interface, whose atoms are held, is 15.0 Å away across the Mo. The learned potential PET-MAD proposed forms at the interface from 28 starts. r²SCAN relaxed 8 of those forms, mostly the likeliest to be lowest. The perfect crystal, in a cell of 128 sites, was searched likewise. The starts had the guest both on sites and in holes, and an atom that it replaces goes to the perfect crystal. The interface has more symmetry than the whole cell, so some of the forms that were relaxed may be near copies. Only the lowest of any that match is listed. A guest beside a vacancy wasn't tried, and a large one may lie lower there. Nor was it tried on the sites of the TiN or inside that, where it may lie lower. Relaxations ran to 0.015 eV/Å, looser than the program's default, on 5 k-points with a Gaussian smearing of 0.25 eV. Each energy is a single point on 33 k-points, at a smearing of 0.15 eV, with a search for lower electronic states, extrapolated to no smearing. In those the program solves a few k-points and interpolates to the rest, which isn't its default, and the search's trials take a coarser mesh. The other cells' meshes are about as dense. The other methods are such single points on r²SCAN's lowest structures, scaled to their own volume of Mo: PBEsol (480 eV, lengths × 0.9932) and RPBE (480 eV, lengths × 1.008). Neighbours are an element's atoms up to 1.25 times as far as its nearest. A segregation energy is a form's energy less that of the guest's lowest form in the perfect crystal, so a negative one means that the interface binds it. Whether the guest would dissolve or precipitate isn't tested.", "known_errors": "In our tests on 6 cases at interfaces, twice the area moved the lowest segregation energy by 0.04 eV on average (8% of the mean size, and at most 0.11 eV), and the change in the work of separation by 0.07 eV on average (8% of the mean size, and at most 0.18 eV). Harder searches on other potentials found a form over 0.05 eV lower, in the bulk or at the interface, in none of 20 random cases, and on the faces in 4 of 20. None of those tests had a compound wire or SiO2. ", "lab_check": "Too few measurements could be compared to pass or fail our segregation energies at interfaces. Against the only one, a loosely measured enthalpy at Al's interface with Al₂O₃, r²SCAN bound the guest too weakly, by 57% of the measured size.", "clean_interface": {"method": "r²SCAN", "surface_cells_of_wire_and_partner": [8, 9], "angle_between_their_shortest_lattice_vectors_deg": 45.0, "wire_strain_percent": 0, "partner_principal_strains_percent": [-0.7, -0.7], "wire_thickness_A": 15.0, "partner_thickness_A": 8.7, "wire_atoms_in_a_full_layer": 8, "wire_atoms_added_at_the_interface": 2, "wires_outer_layers": [{"atoms": 10, "spacing_from_the_partners_first_layer_A": 2.23}], "pairs_across_the_interface": {"Mo-N": {"shortest_A": 2.03, "within_2.7_A": {"pairs_per_nm2": 11.3, "mean_A": 2.19}}, "Mo-Ti": {"shortest_A": 2.56, "within_3.77_A": {"pairs_per_nm2": 46.6, "mean_A": 3.04}}}, "work_of_separation_J_m2": 2.38, "parted_face": "The faces keep the interface's own arrangement or number of atoms, so they aren't both perfect.", "work_of_adhesion_against_a_perfect_face_J_m2": 2.26, "work_of_parting_one_layer_within_the_wire_J_m2": 4.89, "found_by": "learned potentials' searches over translations and the number of the wire's atoms, with the lowest forms relaxed in r²SCAN. The orientation and termination were chosen, and the interface was kept sharp."}, "in_the_perfect_crystal": [{"form": "in place of Mo", "r²SCAN": {"site_without_the_guest": {"neighbours": "14 Mo at a mean 2.91 Å", "Voronoi_volume_A3": 15.6}, "guest_to_neighbours_A": {"Mo": [2.76, 2.76, 2.76, 2.76, 2.76, 2.76, 2.76, 2.76, 3.11, 3.11, 3.11, 3.11, 3.11, 3.11]}, "guest_Voronoi_volume_A3": 15.9, "largest_move_of_the_host_A": 0.04, "guest_Bader_charge_e": -0.14}}], "at_the_interface": [{"form": "in place of Mo, 1.8 Å from the plane", "r²SCAN": {"site_without_the_guest": {"neighbours": "1 Ti at a mean 2.56 Å, 9 Mo at a mean 2.73 Å and 4 N at a mean 3.54 Å", "Voronoi_volume_A3": 15.3}, "guest_to_neighbours_A": {"Ti": [2.64], "Mo": [2.65, 2.65, 2.65, 2.65, 2.78, 2.78, 2.79, 2.79, 2.81], "N": [3.42, 3.42, 3.43, 3.43]}, "guest_Voronoi_volume_A3": 15.5, "largest_move_of_the_host_A": 0.2, "guest_Bader_charge_e": -0.59, "segregation_energy_eV": -1.81}}, {"form": "in place of Mo, 1.6 Å from the plane", "r²SCAN": {"site_without_the_guest": {"neighbours": "1 N at a mean 2.32 Å, 7 Mo at a mean 2.81 Å and 4 Ti at a mean 3.15 Å", "Voronoi_volume_A3": 16.3}, "guest_off_that_site_A": 0.6, "guest_to_neighbours_A": {"Mo": [2.59, 2.59, 2.64, 2.65, 2.73, 2.73, 2.98, 3.04, 3.08], "Ti": [2.81], "N": [3.01, 3.56, 3.57]}, "guest_Voronoi_volume_A3": 16.2, "largest_move_of_the_host_A": 0.23, "guest_Bader_charge_e": -0.35, "segregation_energy_eV": -0.66}}, {"form": "in place of Mo, 3.1 Å from the plane", "r²SCAN": {"site_without_the_guest": {"neighbours": "9 Mo at a mean 2.77 Å", "Voronoi_volume_A3": 15.9}, "guest_to_neighbours_A": {"Mo": [2.55, 2.6, 2.7, 2.7, 2.8, 2.87, 2.89, 2.89, 3.02, 3.09, 3.11, 3.13, 3.13]}, "guest_Voronoi_volume_A3": 16.0, "largest_move_of_the_host_A": 0.13, "guest_Bader_charge_e": -0.25, "segregation_energy_eV": -0.33}}, {"form": "in place of Mo, 0.8 Å from the plane (the tightest site)", "r²SCAN": {"site_without_the_guest": {"neighbours": "1 N at a mean 2.03 Å and 4 Mo at a mean 2.58 Å", "Voronoi_volume_A3": 15.1}, "guest_to_neighbours_A": {"N": [2.05], "Mo": [2.5, 2.62, 2.62, 2.64], "Ti": [2.77, 2.78, 2.92, 2.92]}, "guest_Voronoi_volume_A3": 15.1, "largest_move_of_the_host_A": 0.1, "guest_Bader_charge_e": -0.26, "segregation_energy_eV": -0.16}}, {"form": "in place of Mo, 1.3 Å from the plane (the roomiest site)", "r²SCAN": {"site_without_the_guest": {"neighbours": "1 N at a mean 2.35 Å, 9 Mo at a mean 3.00 Å and 4 Ti at a mean 3.19 Å", "Voronoi_volume_A3": 17.7}, "guest_to_neighbours_A": {"N": [2.29], "Mo": [2.85, 2.86, 2.86, 2.87, 3.16, 3.19, 3.21, 3.23, 3.4, 3.43, 3.48, 3.49, 3.5], "Ti": [3.08, 3.08, 3.11, 3.12]}, "guest_Voronoi_volume_A3": 18.1, "largest_move_of_the_host_A": 0.11, "guest_Bader_charge_e": 0.18, "segregation_energy_eV": 0.32}}], "lowest_form": {"segregation_energy_eV": {"r²SCAN": -1.81, "PBEsol": -1.75, "RPBE": -1.6}, "agreement": "The methods agree on the sign. In r²SCAN, PBEsol and RPBE the interface binds the guest. They span 0.21 eV, or 12% of the largest."}, "cohesion": {"method": "The cell is parted between its two materials by 13 Å of vacuum, with a dipole correction, and relaxed. The change in the work of separation is the guest's energy on the faces less that in its lowest form at the interface (Rice and Wang's measure), so a positive one strengthens it and a negative one embrittles it. This is ideal brittle parting, with no plasticity, and it matters only as far as the guest gathers there. r²SCAN relaxed 6 of the potential's forms on the faces. Some places that would also draw an added Mo atom out of the perfect crystal aren't counted for an added guest. The two materials stay joined at the cell's second interface.", "lab_check": "This sort missed its lab check, of the sign of a guest's effect on adhesion. With the guest in the lowest form that counted on either face, r²SCAN (in some cases r²SCAN+rVV10) had the right sign in 12 of 13 cases where it lowers a measured adhesion, and in 6 of 11 where it raises one (3 of 11 before we found values on oxides' faces unsound, and stopped counting them). With the guest kept on the wire's face those were 9 of 13 and 9 of 11. Most of the measurements are loose, and a bare face can be far more reactive than a real one.", "with_the_guest_on_the_face_of_the_wire": {"form": "in place of Mo, in the outermost plane of the face of Mo", "r²SCAN": {"site_without_the_guest": {"neighbours": "5 Mo at a mean 2.62 Å"}, "guest_to_neighbours_A": {"Mo": [2.67, 2.67, 2.69, 2.69, 2.88, 3.03]}, "largest_move_of_the_host_A": 0.15, "guest_Bader_charge_e": -0.31, "change_in_work_function_eV": 0.31, "segregation_energy_eV": -1.71}, "change_in_work_of_separation_eV_per_guest": {"r²SCAN": 0.09, "PBEsol": 0.04, "RPBE": -0.07}, "at_this_coverage": {"r²SCAN": {"J_m2": 0.02, "percent_of_the_clean_work": 0.8}}, "agreement": "The methods disagree on the sign. In RPBE it lowers the work of separation of the interface. In r²SCAN it raises the work of separation of the interface. In PBEsol the value is within 0.05 eV of zero. They span 0.16 eV, or 178% of the largest."}, "with_the_guest_on_the_face_of_the_other_material": {"form": "added, 2.4 Å beyond the outermost plane of the face of TiN", "r²SCAN": {"guest_to_neighbours_A": {"N": [2.42], "Ti": [3.13, 3.13, 3.46, 3.47]}, "largest_move_of_the_host_A": 0.04, "guest_Bader_charge_e": -0.07, "change_in_work_function_eV": 0.74, "segregation_energy_eV": 0.72}, "change_in_work_of_separation_eV_per_guest": {"r²SCAN": 2.53, "PBEsol": 2.56, "RPBE": 1.97}, "at_this_coverage": {"r²SCAN": {"J_m2": 0.51, "percent_of_the_clean_work": 21.4}}, "agreement": "The methods agree on the sign. In r²SCAN, PBEsol and RPBE it raises the work of this parting, which isn't the easiest. They span 0.59 eV, or 23% of the largest."}}, "structure": {"about": "The lowest form at the interface, relaxed in r²SCAN, in Å, from the guest outwards. The interface is normal to z.", "cell": [[6.301, 6.301, 0.0], [-6.301, 6.301, 0.0], [-0.391, -0.391, 23.641]], "atoms": "Zn 0.00 0.00 0.00; Ti 0.00 0.00 2.64; Mo -1.65 -1.65 -1.25; Mo -1.65 1.65 -1.24; Mo 1.65 -1.65 -1.25; Mo 1.65 1.65 -1.25; Mo 2.73 0.00 0.55; Mo 0.00 2.73 0.55; Mo 0.01 -2.73 0.54; Mo -2.74 0.00 0.54; Mo 0.00 0.00 -2.81; N -2.12 0.00 2.68; N 0.00 -2.12 2.68; N 0.00 2.12 2.70; N 2.12 0.00 2.70; Ti -2.05 -2.05 2.87; Ti -2.05 2.05 2.88; Ti 2.05 -2.05 2.88; Ti 2.05 2.05 2.88; Mo -3.11 0.00 -2.83; Mo 0.00 3.11 -2.83; Mo 0.00 -3.11 -2.83; Mo 3.11 0.00 -2.83; Mo -4.07 2.24 0.88; Mo -2.23 4.07 0.88; Mo -4.07 -2.23 0.88; Mo -2.23 -4.07 0.87; N 0.00 0.00 4.87; Mo 1.57 1.57 -4.41; Mo -1.58 1.58 -4.42; Mo 1.58 -1.58 -4.42; Mo -1.58 -1.58 -4.42; Ti -4.25 0.00 2.86; Ti 0.00 4.25 2.86; Ti 0.00 -4.25 2.86; Ti 4.25 0.00 2.86; Mo -1.45 4.85 -1.36; Mo -4.85 1.45 -1.37; Mo 1.45 4.85 -1.37; Mo 4.85 1.45 -1.37; Mo 3.15 3.15 -2.81; Mo -3.15 3.15 -2.81; Ti -2.08 0.00 4.91; Ti 0.00 -2.09 4.91; Ti 0.00 2.09 4.93; Ti 2.09 0.00 4.93; N -2.10 -4.20 2.90; N -4.20 -2.10 2.90; N -4.20 2.10 2.91; N -2.10 4.20 2.92; N -2.10 -2.10 4.92; N -2.10 2.10 4.95; N 2.11 -2.10 4.95; N 2.10 2.10 4.95; Mo 0.00 0.00 -5.96; Mo -6.30 0.00 0.45; N -4.19 0.00 4.95; N 0.00 -4.19 4.95; N 4.20 0.00 4.97; N 0.00 4.19 4.97; Mo 4.71 -1.59 -4.42; Mo 1.58 4.72 -4.44; Mo 4.72 1.58 -4.44; Mo -4.72 1.58 -4.44; Mo 3.14 0.00 -5.97; Mo 0.00 3.14 -5.97; Mo -3.14 0.00 -5.98; Mo 0.00 -3.14 -5.98; Ti -2.10 -4.20 4.93; Ti -4.20 -2.10 4.93; Ti -4.20 2.10 4.95; Ti -2.10 4.20 4.95; N -6.30 0.00 2.77; Mo 0.00 6.30 -2.92; Ti -0.01 -0.01 7.06; N -2.10 0.01 7.05; N 0.01 -2.10 7.05; N 0.00 2.10 7.06; N 2.10 0.00 7.06; Mo 3.15 3.15 -5.97; Mo -3.15 3.15 -5.97; Ti -2.10 -2.11 7.07; Ti 2.12 2.12 7.06; Ti 2.13 -2.10 7.08; Ti -2.10 2.13 7.08; Mo 1.57 1.57 -7.58; Mo -1.58 1.57 -7.59; Mo 1.57 -1.58 -7.59; Mo -1.57 -1.57 -7.61; Ti -6.30 0.00 5.01; Ti -4.18 -0.02 7.08; Ti -0.02 -4.18 7.08; Ti -0.01 4.20 7.13; Ti 4.20 -0.02 7.13; N -4.20 2.10 7.06; N -4.21 -2.10 7.09; N -2.10 -4.21 7.09; N -2.09 4.21 7.11; Mo 6.30 0.00 -6.00; Mo -1.58 4.72 -7.54; Mo 1.58 4.72 -7.59; Mo 4.73 1.58 -7.58; Mo -4.72 1.58 -7.59; Mo -0.01 -0.01 -9.14; N -0.01 -0.01 9.23; Ti 0.05 2.05 9.13; Ti 2.05 0.05 9.13; Ti -2.09 0.02 9.15; Ti 0.02 -2.09 9.15; N -6.30 0.00 7.07; N -2.09 -2.09 9.03; Mo 0.01 3.14 -9.12; Mo 3.14 0.01 -9.12; Mo -3.14 0.00 -9.14; Mo 0.00 -3.14 -9.14; N 2.13 2.13 9.22; N -2.12 2.12 9.24; N 2.12 -2.12 9.24; N -4.16 -0.01 9.23; N -0.01 -4.16 9.23; Mo -3.16 3.14 -9.13; Mo 3.16 3.16 -9.13; N -0.03 4.19 9.35; N 4.19 -0.03 9.35; Ti -4.24 2.06 9.14; Ti -2.09 4.21 9.23; Ti -4.25 -2.09 9.23; Ti -2.09 -4.25 9.23; Mo 1.57 1.57 -10.76; Mo -1.57 1.56 -10.77; Mo 1.56 -1.57 -10.77; Ti -6.23 0.07 9.10; Mo -1.58 -1.58 -10.81; Mo 0.01 6.31 -9.12; Mo -0.33 -0.33 11.39; Mo -1.58 4.72 -10.58; Mo -0.49 2.99 11.44; Mo 2.99 -0.49 11.44; Mo 4.73 1.60 -10.73; Mo 1.60 4.73 -10.73; Mo -4.72 1.58 -10.77; Mo -3.65 -0.35 11.38; Mo -0.34 -3.65 11.38; Mo 2.66 2.66 11.38; Mo -3.38 2.92 11.39; Mo -0.57 5.73 11.46"}, "run_times": ["relaxations with the learned potential PET-MAD, which propose the guest's sites, 3 runs (128 to 146 atoms): 49 to 113 s each on 16 vCPUs (AMD EPYC, Intel Xeon).", "r²SCAN relaxation, 14 runs (128 to 146 atoms): 151 to 1,198 s each on 8 vCPUs (AMD EPYC, Intel Xeon).", "r²SCAN single point, with a search for lower electronic states, in the DFT code, 3 runs (128 to 146 atoms): 35 to 78 s each on one H200.", "r²SCAN single point, with a search for lower electronic states, in the DFT code, 9 runs (128 to 146 atoms): 726 to 1,466 s each on 16 vCPUs (AMD EPYC, Intel Xeon).", "PBEsol stresses of the perfect crystal, for its lattice, in the DFT code (1 atoms): 5 s on 16 vCPUs (AMD EPYC).", "PBEsol single point, with a search for lower electronic states, in the DFT code, 7 runs (128 to 147 atoms): 28 to 39 s each on one H100.", "PBEsol single point, with a search for lower electronic states, in the DFT code (128 atoms): 269 s on 16 vCPUs (AMD EPYC).", "RPBE stresses of the perfect crystal, for its lattice, in the DFT code (1 atoms): 4 s on 16 vCPUs (AMD EPYC).", "RPBE single point, with a search for lower electronic states, in the DFT code, 5 runs (128 to 147 atoms): 25 to 68 s each on one H100.", "RPBE single point, with a search for lower electronic states, in the DFT code (128 atoms): 164 s on 16 vCPUs (AMD EPYC).", "RPBE single point, with a search for lower electronic states, in the DFT code, 2 runs (146 atoms): 24 to 34 s each on one H200.", "r²SCAN relaxation (146 atoms): 21 s on one H200.", "r²SCAN relaxation, 7 runs (146 to 147 atoms): 19 to 38 s each on one H100.", "r²SCAN single point, with a search for lower electronic states, in the DFT code, 3 runs (146 to 147 atoms): 79 to 98 s each on one H100."]}